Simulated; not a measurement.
{"formula": "C9H9N3O4", "space_group": "P-1", "property": "effective masses", "method": {"name": "r²SCAN+rVV10 without spin–orbit coupling or phonons, as the bare bands' conductivity masses, averaged over each edge's carriers at 300 K", "program": "The DFT code and BoltzTraP2 26.3.1"}, "notes": ["A carrier's mass is the harmonic mean over directions.", "The distance to the next band is the least at one k-point, among the states within 0.1 eV of the edge.", "A density-of-states mass gives the effective density of states at 300 K, and can lie under the conductivity mass where a band isn't parabolic.", "Values are capped at 50 mₑ. A heavier mass is only rough, and the interpolation's noise can make it far too light.", "Coordinates of k are in the reciprocal axes of the conventional cell.", "The remaining notes are on the crystal's structure and ground state.", "In a crystal of molecules, the gap in r²SCAN+rVV10 was typically 35 to 45% narrower than by G₀W₀ in our tests."], "values": {"electron_mass_mₑ": 7.2, "electron_masses_by_direction_mₑ": {"at 12° from a": 4.0, "at 17° from [1−10]": 7.2, "at 3° from the normal to the ab plane": 41}, "electron_density_of_states_mass_mₑ": 6.1, "effective_density_of_conduction_states_at_300_K_per_cm3": 3.8e+20, "conduction_bottom_at": "zone-boundary point k = (0, 0, 0.5)", "distance_to_the_next_conduction_band_eV": 0.23, "hole_mass_mₑ": "over 50", "hole_masses_by_direction_mₑ": {"at 6° from [1−10]": 47, "at 12° from [111]": "over 50", "at 9° from [01−1]": "over 50"}, "hole_density_of_states_mass_mₑ": 19, "effective_density_of_valence_states_at_300_K_per_cm3": 2e+21, "valence_top_at": "zone-boundary point k = (0.5, 0, −0.5)", "distance_to_the_next_valence_band_eV": 0.14}, "structure": {"cell": {"a": 6.756, "b": 7.734, "c": 10.129, "alpha": 76.08, "beta": 91.07, "gamma": 68.38}, "sites": [["C", "2i", 0.0032, 0.2459, 0.2722], ["C", "2i", 0.1164, 0.615, 0.6528], ["C", "2i", 0.1195, 0.1994, 0.0618], ["C", "2i", 0.161, 0.6595, 0.5173], ["C", "2i", 0.2646, 0.4819, 0.4918], ["C", "2i", 0.3189, 0.0411, 0.7629], ["C", "2i", 0.3446, 0.4315, 0.3672], ["C", "2i", 0.3688, 0.1365, 0.6337], ["C", "2i", 0.3846, 0.5517, 0.1382], ["H", "2i", 0.0604, 0.0849, 0.0686], ["H", "2i", 0.0945, 0.2886, 0.9574], ["H", "2i", 0.1243, 0.8001, 0.4478], ["H", "2i", 0.2889, 0.1389, 0.1009], ["H", "2i", 0.3068, 0.0962, 0.5505], ["H", "2i", 0.2783, 0.4936, 0.0992], ["H", "2i", 0.3644, 0.6913, 0.0715], ["H", "2i", 0.4502, 0.5506, 0.8495], ["H", "2i", 0.4565, 0.9144, 0.3644], ["O", "2i", -0.0013, 0.3279, 0.1404], ["O", "2i", 0.0974, 0.0748, 0.328], ["O", "2i", 0.3254, 0.5874, 0.2688], ["O", "2i", 0.4167, 0.2675, 0.3555], ["N", "2i", 0.1876, 0.4233, 0.7081], ["N", "2i", 0.2751, 0.3458, 0.6097], ["N", "2i", 0.2886, 0.9538, 0.8641]], "relaxed_in": "r²SCAN+rVV10", "starting_structure": "a measured one from the Crystallography Open Database"}, "ground_state": {"method": "r²SCAN+rVV10", "program": "dft", "energy_above_hull_meV_per_atom": 303, "magnetic_order": "none"}, "notes_on_the_results": {"notes": ["Holes, whose edge lies at the zone-boundary point k = (0.5, 0, −0.5): 47.1 mₑ at 6° from [1−10], 110 at 12° from [111] and 380 at 9° from [01−1], with a harmonic mean of 90. Their density-of-states mass, with all bands and valleys, is 18.5 mₑ. At the edge's own wavevector, the next band lies 0.19 eV lower. Among the states within 0.1 eV of the edge, that vertical distance falls to about 0.14 eV.", "The remaining notes are on the crystal's structure and ground state.", "Its volume ends 9% smaller and its cell's c ends 9% shorter than in the measured structure from which it began. The calculation leaves out thermal and zero-point expansion."], "on_the_method": {"known_error": "We have no test on crystals of molecules or on bands as narrow as its electrons' and holes', whose masses depend strongly on the functional, and whose real carriers often hop as small polarons."}}, "run_times": {"this_property": ["r²SCAN+rVV10 single point with band energies, 5 runs (50 atoms, 24 k-points): from 15 s (bands at 62 k-points) to 33 s (bands at 320 k-points) on 16 vCPUs (AMD EPYC), summing to 2.0 min.", "BoltzTraP2, band interpolation and Boltzmann transport (50 atoms, 9 bands, 415 irreducible k-points): 6 s on 4 vCPUs (Intel Xeon).", "Together these used 33 vCPU-minutes."]}}